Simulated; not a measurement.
{"formula": "VBO4", "space_group": "P-1", "property": "orbital make-up of the electronic states", "method": {"name": "r²SCAN, with Löwdin's projections of the states", "program": "our DFT code", "known_error": "In our tests on 61 crystals, our DFT code and VASP agreed within 0.05 eV on a centre and 1 point on a share nine times in ten, but another choice of orbitals often changes a share by 10 to 60% of itself, and typically moves a centre by 0.1 eV, or by 0.3 for an early metal's d and 0.7 for a metal's p."}, "notes": ["Our DFT code projects the states on free atoms' orbitals, made orthogonal by Löwdin's method, and our own script averages over energy, so counts and shares are approximate.", "A shell's centre is the mean energy of the middle 80% of its filled states, over all its element's atoms, and its marks are the means around their 10% and 90% points. Its count includes its share of the bonds, so a formally empty shell has one too.", "What a shell has below the lowest energy that is counted, as in the 2s bands of N, O and F, is left out, so its count can be short.", "Energies are from the valence-band top, and states are counted down to −12 eV. A shell may have gaps between its marks, so its centre is a mean and needn't be a level. Weight in a distant band can pull a mark far out, and the centre too.", "The shares of the highest filled and the lowest empty state are means over any states that are degenerate with them. Those within 0.3 eV can differ, since a flatter band nearby can outweigh that state.", "The rest of the states lies in shells that aren't named, such as most elements' outer s, or in no orbital, as between the atoms. Most metals' empty p shells aren't projected on, so their neighbours' counts and shares take in part of that weight.", "The remaining notes are on the crystal's structure and ground state.", "In our tests on thirteen oxides of pentavalent V, the gap in r²SCAN was from 13% narrower than the measured one to 30% wider, and more often wider."], "caution": "The crystal's structure or ground state is in some doubt; see the notes after the results.", "structure": {"cell": {"a": 7.875, "b": 8.218, "c": 7.892, "alpha": 106.54, "beta": 93.33, "gamma": 116.9}, "sites": [["V", "2i", 0.0035, 0.2659, 0.1503], ["V", "2i", 0.3086, 0.4009, 0.6875], ["V", "2i", 0.4312, 0.0336, 0.2805], ["B", "2i", 0.0041, 0.9333, 0.2425], ["B", "2i", 0.3167, 0.6032, 0.4261], ["B", "2i", 0.3925, 0.746, 0.9594], ["O", "2i", 0.0089, 0.1193, 0.2646], ["O", "2i", 0.0614, 0.1878, 0.9512], ["O", "2i", 0.1315, 0.1701, 0.6603], ["O", "2i", 0.1597, 0.5118, 0.267], ["O", "2i", 0.2003, 0.9697, 0.3115], ["O", "2i", 0.2236, 0.766, 0.9026], ["O", "2i", 0.2392, 0.4975, 0.5521], ["O", "2i", 0.3872, 0.8114, 0.5221], ["O", "2i", 0.3438, 0.5446, 0.9074], ["O", "2i", 0.4589, 0.1648, 0.1435], ["O", "2i", 0.4672, 0.8466, 0.1535], ["O", "2i", 0.481, 0.5825, 0.367]], "relaxed_in": "r²SCAN", "starting_structure": "a calculated one from the Materials Project"}, "values": {"filled_shells": {"V 3d": {"electrons_per_atom": 2.9, "centre_eV": -3.51, "lower_mark_eV": -6.1, "upper_mark_eV": -1.5}, "B 2p": {"electrons_per_atom": 0.9, "centre_eV": -5.26, "lower_mark_eV": -5.7, "upper_mark_eV": -3.9}, "O 2p": {"electrons_per_atom": 4.8, "centre_eV": -2.71, "lower_mark_eV": -6.0, "upper_mark_eV": -0.5}}, "shares_within_0.3_eV_of_the_valence_band_top_percent": {"O 2p": 97, "V 3d": 1, "the rest": 1}, "shares_within_0.3_eV_of_the_conduction_band_bottom_percent": {"V 3d": 73, "O 2p": 20, "B 2p": 2, "the rest": 4}, "shares_of_the_highest_filled_state_percent": {"O 2p": 98, "V 3d": 1, "the rest": 1}, "shares_of_the_lowest_empty_state_percent": {"V 3d": 75, "O 2p": 17, "B 2p": 2, "the rest": 6}}, "ground_state": {"method": "r²SCAN", "program": "our DFT code", "energy_above_hull_meV_per_atom": 47, "magnetic_order": "none"}, "notes_on_the_results": {"notes": ["The remaining notes are on the crystal's structure and ground state.", "The crystal's relaxation moved far from the starting structure.", "Another structure of this formula, one from the Materials Project in space group I-4, lies 30 meV per atom below the crystal."]}, "run_times": {"this_property": ["Our DFT code, r²SCAN single point with density of states (36 atoms, 4×4×4 k-mesh, 8×8×8 k-mesh for the density of states): 96 s on 16 vCPUs (AMD EPYC)."]}}